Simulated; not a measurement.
{"formula": "Ba2CaIn2P4", "space_group": "C2/m", "property": "orbital make-up of the electronic states", "method": {"name": "r²SCAN+rVV10, with Löwdin's projections of the states", "program": "our DFT code", "known_error": "In our tests on 61 crystals, our DFT code and VASP agreed within 0.05 eV on a centre and 1 point on a share nine times in ten, but another choice of orbitals often changes a share by 10 to 60% of itself, and typically moves a centre by 0.1 eV, or by 0.3 for an early metal's d and 0.7 for a metal's p."}, "notes": ["Our DFT code projects the states on free atoms' orbitals, made orthogonal by Löwdin's method, and our own script averages over energy, so counts and shares are approximate.", "A shell's centre is the mean energy of the middle 80% of its filled states, over all its element's atoms, and its marks are the means around their 10% and 90% points. Its count includes its share of the bonds, so a formally empty shell has one too.", "Energies are from the valence-band top, and states are counted down to −17 eV. A shell may have gaps between its marks, so its centre is a mean and needn't be a level. Weight in a distant band can pull a mark far out, and the centre too.", "The shares of the highest filled and the lowest empty state are means over any states that are degenerate with them. Those within 0.3 eV can differ, since a flatter band nearby can outweigh that state.", "The rest of the states lies in shells that aren't named, such as most elements' outer s, or in no orbital, as between the atoms. Most metals' empty p shells aren't projected on, so their neighbours' counts and shares take in part of that weight.", "The empty d shells of Ba and Ca are projected on for the shares, and not for the counts.", "The d shells of Ba and Ca are wide enough to take in part of the neighbours' states, so their weight in the filled states can be too high.", "These states are calculated without spin–orbit coupling, which would split Ba 5p and In 5p."], "caution": "The crystal's structure or ground state is in some doubt; see the notes after the results.", "structure": {"cell": {"a": 16.009, "b": 4.176, "c": 7.614, "beta": 108.73}, "sites": [["Ba", "4i", 0.1219, 0, 0.5464], ["Ca", "2a", 0, 0, 0], ["In", "4i", 0.3339, 0, 0.0098], ["P", "4i", 0.2141, 0, 0.2025], ["P", "4i", 0.4807, 0, 0.254]], "relaxed_in": "r²SCAN+rVV10", "starting_structure": "a calculated one from the Alexandria database"}, "values": {"filled_shells": {"Ba 5p": {"electrons_per_atom": 6.0, "centre_eV": -13.5, "lower_mark_eV": -13.9, "upper_mark_eV": -12.8}, "In 5s": {"electrons_per_atom": 1.0, "centre_eV": -6.58, "lower_mark_eV": -11.1, "upper_mark_eV": -4.2}, "In 5p": {"electrons_per_atom": 1.9, "centre_eV": null, "lower_mark_eV": null, "upper_mark_eV": -1.9}, "P 3p": {"electrons_per_atom": 4.4, "centre_eV": -2.08, "lower_mark_eV": -4.7, "upper_mark_eV": -0.7}}, "shares_within_0.3_eV_of_the_valence_band_top_percent": {"P 3p": 78, "Ba 5d": 10, "Ca 3d": 4, "In 5p": 2, "In 5s": 1, "the rest": 5}, "shares_within_0.3_eV_of_the_conduction_band_bottom_percent": {"Ba 5d": 30, "In 5s": 26, "P 3p": 15, "In 5p": 12, "Ca 3d": 4, "the rest": 14}, "shares_of_the_highest_filled_state_percent": {"P 3p": 82, "Ba 5d": 10, "In 5p": 3, "In 5s": 1, "the rest": 3}, "shares_of_the_lowest_empty_state_percent": {"Ba 5d": 38, "In 5s": 17, "In 5p": 15, "P 3p": 9, "Ca 3d": 9, "the rest": 12}}, "ground_state": {"method": "r²SCAN+rVV10", "program": "our DFT code", "energy_above_hull_meV_per_atom": 12, "magnetic_order": "none"}, "notes_on_the_results": {"notes": ["Part of In 5p lies far down, among the s bands, which pull its lower mark down to −10.8 eV, and can pull its centre too, which comes out at −5.09 eV, so neither is given as a value.", "The highest energy at which Ba 5p holds most of the states is −13.14 eV, and the next band begins 1.50 eV above that.", "The remaining notes are on the crystal's structure and ground state.", "At its size, the gap in r²SCAN+rVV10 is typically 20 to 40% too narrow, by our tests, and can be under half the real one."]}, "run_times": {"this_property": ["Our DFT code, r²SCAN+rVV10 single point with density of states, 2 runs (9 atoms, 196 k-points, 1,568-point k-mesh for the density of states): 37 to 39 s each on 16 vCPUs (AMD EPYC).", "Of these, the runs added for the analysis of the shells (methods run: r²SCAN+rVV10) used 9.9 vCPU-minutes.", "Of these, the runs added for the analysis of the band edges (methods run: r²SCAN+rVV10) used 10 vCPU-minutes.", "A calculation may also rest on runs that weren't added for it."]}}